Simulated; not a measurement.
{"formula": "NiWO4", "space_group": "P2/c", "property": "the optical frequencies, with the atoms that move in each", "method": {"name": "lattice dynamics at Γ, starting from the crystal as relaxed in HSEsol", "program": "our DFT code", "run_in": "HSEsol", "as_run": ["Our DFT code calculated the vibrations at Γ by perturbation theory in HSEsol, for the relaxed crystal, in its magnetic order. The force constants come from a coarser k-mesh than usual, on which soft polar vibrations come out too soft."], "in_general": "The harmonic frequencies at the zone centre of the primitive cell are calculated in the ground state's own method and magnetic order, for a metal or an insulator. They leave out the longitudinal shift, anharmonicity and the rest of the zone, so they can't show that a crystal is stable. Against 15 or more crystals' measurements, r²SCAN's and HSE06's highest frequency was typically 2 or 3% off, more if soft. Our DFT code gives the force constants, or VASP the forces on displaced atoms, from which our own scripts take them. The scripts impose the crystal's symmetry and the acoustic sum rule, and find the modes."}, "notes": ["Our DFT code calculated the vibrations at Γ by perturbation theory in HSEsol, for the relaxed crystal, in its magnetic order. The force constants come from a coarser k-mesh than usual, on which soft polar vibrations come out too soft."], "values": {"lowest_optical_vibration_at_Γ_in_cm⁻¹": 102, "highest_vibration_at_Γ_without_the_longitudinal_shift_in_cm⁻¹": 925}, "structure": {"cell": {"a": 4.56, "b": 5.615, "c": 4.861, "beta": 89.86}, "sites": [["Ni", "2e", 0, 0.1576, 0.25], ["W", "2f", 0.5, 0.6801, 0.25], ["O", "4g", 0.2413, 0.1224, 0.5964], ["O", "4g", 0.2804, 0.392, 0.0692]], "relaxed_in": "HSEsol", "starting_structure": "a measured one from the Crystallography Open Database"}, "notes_on_the_results": {"notes": ["Optical vibrations at Γ in cm⁻¹, each with the element that has the largest share of its kinetic energy: 102 (88% W), 155 (66% W), 181 (47% Ni), 189 (48% Ni), 208 (66% Ni), 223 (71% O), 225 (52% Ni), 232 (77% Ni), 236 (71% Ni), 270 (64% O), 284 (88% O), 302 (43% Ni), 320 (67% O), 320 (97% O), 336 (91% O), 342 (89% O), 359 (96% O), 378 (98% O), 394 (91% O), 432 (98% O), 459 (99% O), 472 (97% O), 526 (99% O), 527 (96% O), 569 (99% O), 569 (89% O), 684 (97% O), 691 (97% O), 721 (97% O), 762 (91% O), 792 (92% O), 893 (99% O), 925 (97% O). In a polar crystal these are the transverse frequencies.", "Each element's frequency in cm⁻¹, if one of its atoms moved in every primitive cell, all in step, with the other atoms held, as a root mean square over sites and directions: Ni 229, W 255 and O 536. The root mean square of all the frequencies at Γ, with the three acoustic ones as zero, is 460 cm⁻¹."]}, "run_times": {"this_calculation": ["Our DFT code, HSEsol DFPT Γ-point phonons with their ground state (24 atoms, 18 k-points, spin-polarised): 90 min on 32 vCPUs (Intel Xeon)."]}}